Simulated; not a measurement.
{"formula": "Sr2CoScO5", "space_group": "P2_1", "property": "relaxed structure and formation energy", "method": {"name": "r²SCAN+U (U = 2.3 eV on Co)", "program": "dft", "known_error": "On oxides and halides with a U in our tests, it missed measured formation enthalpies by 0.03 eV per atom and volumes by 1% on average. Its competing phases and elements may have used any of our builds. Put on one zero, their energies agreed within 0.13 meV per atom in nine of ten, but about one magnetic run in fifty ended in another state."}, "notes": ["A learned potential took the relaxation's first steps, and DFT finished it. No distortion of lower symmetry was looked for, except any that an order of spins or orbitals brings, so the crystal may be unstable against one.", "The hull is built from a list of measured and predicted phases of these elements, in the same method. Most of those were relaxed by a learned potential and then loosely by DFT, which in a few left the potential's cell as it was.", "The energies of the metals with a U, and of O₂, F₂ and Cl₂, each have a shift that is fitted to measured formation enthalpies.", "A label such as Sr1 counts that element's sites, in the structure's order.", "Our list of phases has no other structure of this formula, so none was compared.", "Its gap is called direct or indirect in the zone of the magnetic cell, which is twice as large as the crystal's primitive cell and folds its bands.", "In our tests on oxides, the gap in r²SCAN with a U missed measured ones by 0.5 eV on average, and was about as often too wide as too narrow.", "r²SCAN+U can choose the wrong magnetic order, or give one to a crystal that really has none.", "With a U, an order of the d orbitals can distort a crystal far more than it really does."], "caution": "Some of these results are doubtful; see the notes after them.", "structure": {"cell": {"a": 3.307, "b": 10.455, "c": 7.16, "beta": 103.15}, "sites": [["Sr", "2a", 0.1028, 0, 0.2191], ["Sr", "2a", 0.1411, 0.3681, 0.2814], ["Co", "2a", 0.4456, 0.2327, 0.9212], ["Sc", "2a", 0.218, 0.6587, 0.4202], ["O", "2a", 0.0509, 0.6444, 0.0983], ["O", "2a", 0.2837, 0.0287, 0.5736], ["O", "2a", 0.3148, 0.2898, 0.6422], ["O", "2a", 0.3584, 0.6794, 0.7076], ["O", "2a", 0.4869, 0.8918, 0.991]], "relaxed_in": "r²SCAN+U (U = 2.3 eV on Co)", "before_relaxation": {"source": "a calculated one from the Alexandria database", "space_group": "Cmc2_1", "cell": {"a": 3.346, "b": 14.229, "c": 10.511}, "sites": [["Sr", "4a", 0, 0.1109, 0], ["Sr", "4a", 0, 0.1396, 0.3619], ["Co", "4a", 0, 0.4554, 0.2326], ["Sc", "4a", 0, 0.2088, 0.6535], ["O", "4a", 0, 0.0494, 0.6414], ["O", "4a", 0, 0.2881, 0.0234], ["O", "4a", 0, 0.3201, 0.2868], ["O", "4a", 0, 0.3496, 0.6749], ["O", "4a", 0, 0.4969, 0.888]]}}, "values": {"formation_energy_eV_per_atom": -2.803, "energy_above_hull_meV_per_atom": 76, "band_gap_eV": 2.19, "gap_is_direct": false, "least_direct_gap_eV": 2.2, "density_g_per_cm3": 4.95, "volume_Å3_per_atom": 13.39, "magnetic_order": "antiferromagnetic", "kind_of_order_is_decided_in_this_method": true, "net_moment_μB_per_formula_unit": 0.0, "dimensions_of_bonding": 3, "is_polar": true, "nearest_neighbours_Å": {"Co–O": 1.77, "Sc–O": 2.02, "Sr–O": 2.49}, "neighbours": {"Sr1": "8 O at 2.49 to 2.94 Å", "Sr2": "8 O (7 at 2.52 to 2.65 and 1 at 3.16 Å) [1 more O at 3.53 Å]", "Co": "5 O (4 at 1.77 to 2.03 and 1 at 2.65 Å)", "Sc": "6 O at 2.02 to 2.25 Å [ScO₆ octahedron, uneven bonds, angles 79 to 101°]", "O1": "2 Co at 1.86 and 1.94 Å (121° apart), 1 Sc at 2.25 Å and 2 Sr at 2.68 and 3.16 Å", "O2": "2 Sc at 2.13 and 2.15 Å (101° apart) and 3 Sr (1 at 2.49, 1 at 2.56 and 1 at 2.57 Å)", "O3": "1 Co at 2.03 Å, 2 Sc at 2.19 and 2.20 Å and 3 Sr (1 at 2.65, 1 at 2.89 and 1 at 2.94 Å)", "O4": "1 Sc at 2.02 Å, 4 Sr at 2.55 to 2.59 Å and 1 Co at 2.65 Å", "O5": "1 Co at 1.77 Å and 4 Sr at 2.52 to 2.57 Å"}, "shortest_distances_of_other_pairs_Å": {"Co–Sc": 2.99, "Sr–Sc": 3.19, "Sr–Co": 3.29, "Sr–Sr": 3.31, "Co–Co": 3.31, "Sc–Sc": 3.31}, "lowest_mixture_of_other_formulas": [{"formula": "Sr3CoScO6", "space_group": "R-3c", "share_of_atoms": 0.733, "formation_energy_eV_per_atom": -2.94, "structure_is_by_analogy": true}, {"formula": "SrCo2O4", "space_group": "Pmmn", "share_of_atoms": 0.156, "formation_energy_eV_per_atom": -1.83, "structure_is_by_analogy": true}, {"formula": "Sc2O3", "space_group": "Ia-3", "share_of_atoms": 0.111, "formation_energy_eV_per_atom": -3.946, "structure_is_from": "the Materials Project"}], "energy_above_that_mixture_meV_per_atom": 76}, "notes_on_the_results": {"notes": ["The crystal's relaxation began in space group Cmc2_1 with 18 atoms in the primitive cell, and didn't keep that symmetry.", "Through its 8 O, Sr1 shares faces with 3 Sr, edges with 3 Sr, 4 Co and 3 Sc, and corners with 4 Sr and 3 Sc. Through its 8 O, Sr2 shares faces with 3 Sr and 1 Sc, edges with 3 Sr, 2 Co and 2 Sc, and corners with 4 Sr, 3 Co and 2 Sc. Through its 5 O, Co shares edges with 6 Sr and 2 Sc, and corners with 3 Sr, 2 Co (Co–O–Co 121°) and 1 Sc. Through its 6 O, Sc shares a face with 1 Sr, edges with 5 Sr, 2 Co and 2 Sc, and corners with 5 Sr and 1 Co.", "The formation energy is relative to fcc Sr (ferromagnetic in r²SCAN, unlike the real metal; the moments lower that metal by about 8 meV per Sr atom), Co's fitted energy, hcp Sc (ferromagnetic in r²SCAN, unlike the real metal; the moments lower that metal by about 40 meV per Sc atom) and O₂'s fitted energy.", "Occupations of the d shells' natural orbitals, out of 1 for each spin, with U = 2.3 eV on Co: Co, majority 1.00 × 2, 0.99 × 3 and minority 1.00, 0.38, 0.30, 0.20, 0.17.", "The electrons with a U may settle in several states, and this is the lowest that a search found in this cell. The orbitals with a U have less symmetry than the starting structure, and the atoms were free to follow."]}, "run_times": {"relaxation_and_ground_state": ["The learned potential PET-OMat, first guess at the structure, which DFT may not use (18 atoms): 11 s on 4 vCPUs (AMD EPYC).", "r²SCAN+U single point, 18 runs: from 11 s (18 atoms, 24 k-points, light settings) to 51 s (36 atoms, 12 k-points, spin-polarised, light settings) on 4 vCPUs (AMD EPYC), summing to 11 min.", "r²SCAN+U single point, 9 runs (spin-polarised): from 19 s (36 atoms, 24 k-points, light settings) to 97 s (72 atoms, 24 k-points, light settings) on 16 vCPUs (AMD EPYC), summing to 7.0 min.", "r²SCAN+U search for the lowest filling of the orbitals, 3 runs (spin-polarised, light settings): from 64 s (36 atoms, 6 k-points) to 4.4 min (18 atoms, 10 k-points) on 4 vCPUs (AMD EPYC), summing to 9.7 min.", "r²SCAN+U relaxation, 4 runs (spin-polarised): from 27 s (18 atoms, 81 k-points, 8 steps) to 83 s (36 atoms, 24 k-points, 10 steps) on 16 vCPUs (AMD EPYC), summing to 3.3 min.", "r²SCAN+U single point with band energies, 2 runs (36 atoms, 90 k-points, spin-polarised): 56 s (bands at 31 k-points) and 1.9 min (bands at 79 k-points) on 16 vCPUs (AMD EPYC).", "Together these used 4.9 vCPU-hours."]}}